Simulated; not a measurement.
{"formula": "Sr2ZrTiO6", "space_group": "Fm-3m", "property": "Bader charges", "method": {"name": "r²SCAN, with Bader's analysis of the density", "program": "our DFT code", "known_error": "In our tests on over 100 crystals, our DFT code's and VASP's mean charges of an element differed by 0.01 e in the median, and by about 0.3 e at most, in perchlorates, where our DFT code's match a calculation with all the electrons."}, "notes": ["A Bader charge is not an oxidation state: in a salt it's usually smaller, and in an alloy it also counts how the atoms share the space.", "Our own script averages the atoms' charges, and gives any maximum of the density on a bond between two like atoms of a non-metal or metalloid to those atoms.", "The remaining notes are on the crystal's structure and ground state.", "The gap in r²SCAN is typically 20 to 30% too narrow, by our tests."], "values": {"mean_charges_e": {"Sr": 1.64, "Zr": 2.62, "Ti": 2.37, "O": -1.38}, "mean_basin_volumes_Å3": {"Sr": 16.5, "Zr": 9.6, "Ti": 6.6, "O": 13.5}}, "structure": {"cell": {"a": 8.049}, "sites": [["Sr", "8c", 0.25, 0.25, 0.25], ["Zr", "4a", 0, 0, 0], ["Ti", "4b", 0.5, 0.5, 0.5], ["O", "24e", 0.2574, 0, 0]], "relaxed_in": "r²SCAN", "starting_structure": "a calculated one from the Materials Project"}, "ground_state": {"method": "r²SCAN", "program": "our DFT code", "energy_above_hull_meV_per_atom": 27, "magnetic_order": "none"}, "notes_on_the_results": {"notes": ["The remaining notes are on the crystal's structure and ground state.", "Another structure of this formula, one from the Materials Project in space group I4/m, lies 13 meV per atom below the crystal."]}, "run_times": {"this_property": ["Our DFT code, r²SCAN single point with Bader charges (10 atoms, 7×7×7 k-mesh): 9 s on 4 vCPUs (AMD EPYC)."]}}